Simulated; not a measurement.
{"series": "Core levels after adsorption of AlCl3 on hydroxylated amorphous oxides", "what_changes": "the oxide", "about": "These values are gathered from the members' own records, and the series may have further members that aren't given here. A pair of members is compared in the methods that have both. The methods disagree on it if two put it in opposite orders, each by more than any stated margin, and it's otherwise too close to tell if one is within that margin. Signs are counted likewise. A percentage is null where the mean size is within the margin. Agreement between methods doesn't show that they're right.", "quantities": [{"quantity": "Al 2p3/2 binding energy from the clean face's vacuum level, in eV", "methods_and_checks": ["Plane-wave PAW DFT in VASP 6.6.1, as the difference of total energies with and without a core hole, corrected on a surface for the hole's periodic images. Each functional takes the same structure, which r²SCAN+rVV10 in our DFT code relaxed, mostly from a learned potential's proposal. Each element's binding energies are tied to one measured line, so the functionals' agreement on their size shows little, and it's their changes between members that test them. The runs have a frozen core, and on our test molecules r²SCAN's 2p shifts of Al, Si, P and S were on average 6 to 7% larger than all-electron PySCF's, by up to 0.6 eV, and some metals' were off by as large a share or more. A small shift whose initial- and final-state parts nearly cancel can be off by a larger one. A member with unlike atoms of an element gives the sort that its note names. Unless the quantity names an element, that atom can be of another element from one member to the next, as the one that binds comes first. Outside metals each face has its own zero, its vacuum level, so a change of binding energy between faces includes that of their potentials, and spectra wouldn't show it as it stands. Members can differ in their site and coverage, and their own records have the known errors."], "members": [{"member": "amorphous Al₂O₃ with 7.2 OH per nm²", "note": "2p3/2 of Al in AlCl3, bonded to 3 Cl, and to O of the surface; its sort is unchecked against measurements", "r²SCAN": 80.04, "HSE06": 79.99, "PBEsol": 79.75}, {"member": "amorphous SiO₂ with 4.1 OH per nm²", "note": "2p3/2 of Al in AlCl3, bonded to 3 Cl, and to O of the surface; its sort is unchecked against measurements", "r²SCAN": 81.13, "HSE06": 81.1, "PBEsol": 80.87}, {"member": "amorphous InGaZnO₄ with 6.9 OH per nm²", "note": "2p3/2 of Al in AlCl3, bonded to 3 Cl, and to O of the surface; its sort is unchecked against measurements", "r²SCAN": 79.48, "HSE06": 79.47, "PBEsol": 79.23}, {"member": "amorphous HfO₂ with 6.7 OH per nm²", "note": "2p3/2 of Al in AlCl3, bonded to 3 Cl, and to O of the surface; its sort is unchecked against measurements", "r²SCAN": 79.52, "HSE06": 79.5, "PBEsol": 79.25}], "agreement": {"margin": 0.1, "all methods": {"on_each_member's_sign": {"agree": 4, "disagree": 0}, "on_each_pair's_order": {"agree": 5, "disagree": 0, "too_close_to_tell": 1}}, "HSE06 against r²SCAN": {"on_each_member's_sign": {"agree": 4, "disagree": 0}, "on_each_pair's_order": {"agree": 5, "disagree": 0, "too_close_to_tell": 1}, "mean_difference": -0.0275, "mean_absolute_difference_as_percent_of_the_mean_size": 0.0, "mean_absolute_difference_in_changes_between_members_as_percent_of_their_mean_size": 2.4}, "PBEsol against r²SCAN": {"on_each_member's_sign": {"agree": 4, "disagree": 0}, "on_each_pair's_order": {"agree": 5, "disagree": 0, "too_close_to_tell": 1}, "mean_difference": -0.267, "mean_absolute_difference_as_percent_of_the_mean_size": 0.3, "mean_absolute_difference_in_changes_between_members_as_percent_of_their_mean_size": 2.4}}}, {"quantity": "shift from free AlCl3's Al bonded to 3 Cl, in eV", "methods_and_checks": ["Plane-wave PAW DFT in VASP 6.6.1, as the difference of total energies with and without a core hole, corrected on a surface for the hole's periodic images. Each functional takes the same structure, which r²SCAN+rVV10 in our DFT code relaxed, mostly from a learned potential's proposal. Each element's binding energies are tied to one measured line, so the functionals' agreement on their size shows little, and it's their changes between members that test them. The runs have a frozen core, and on our test molecules r²SCAN's 2p shifts of Al, Si, P and S were on average 6 to 7% larger than all-electron PySCF's, by up to 0.6 eV, and some metals' were off by as large a share or more. A small shift whose initial- and final-state parts nearly cancel can be off by a larger one. A member with unlike atoms of an element gives the sort that its note names. Unless the quantity names an element, that atom can be of another element from one member to the next, as the one that binds comes first. Outside metals each face has its own zero, its vacuum level, so a change of binding energy between faces includes that of their potentials, and spectra wouldn't show it as it stands. Members can differ in their site and coverage, and their own records have the known errors."], "members": [{"member": "amorphous Al₂O₃ with 7.2 OH per nm²", "note": "2p3/2 of Al in AlCl3, bonded to 3 Cl, and to O of the surface; counted from free AlCl3's Al bonded to 3 Cl; its sort is unchecked against measurements", "r²SCAN": -2.6, "HSE06": -2.64, "PBEsol": -2.66}, {"member": "amorphous SiO₂ with 4.1 OH per nm²", "note": "2p3/2 of Al in AlCl3, bonded to 3 Cl, and to O of the surface; counted from free AlCl3's Al bonded to 3 Cl; its sort is unchecked against measurements", "r²SCAN": -1.51, "HSE06": -1.54, "PBEsol": -1.54}, {"member": "amorphous InGaZnO₄ with 6.9 OH per nm²", "note": "2p3/2 of Al in AlCl3, bonded to 3 Cl, and to O of the surface; counted from free AlCl3's Al bonded to 3 Cl; its sort is unchecked against measurements", "r²SCAN": -3.15, "HSE06": -3.17, "PBEsol": -3.17}, {"member": "amorphous HfO₂ with 6.7 OH per nm²", "note": "2p3/2 of Al in AlCl3, bonded to 3 Cl, and to O of the surface; counted from free AlCl3's Al bonded to 3 Cl; its sort is unchecked against measurements", "r²SCAN": -3.12, "HSE06": -3.14, "PBEsol": -3.16}], "agreement": {"margin": 0.1, "all methods": {"on_each_member's_sign": {"agree": 4, "disagree": 0}, "on_each_pair's_order": {"agree": 5, "disagree": 0, "too_close_to_tell": 1}}, "HSE06 against r²SCAN": {"on_each_member's_sign": {"agree": 4, "disagree": 0}, "on_each_pair's_order": {"agree": 5, "disagree": 0, "too_close_to_tell": 1}, "mean_difference": -0.0275, "mean_absolute_difference_as_percent_of_the_mean_size": 1.1, "mean_absolute_difference_in_changes_between_members_as_percent_of_their_mean_size": 1.3}, "PBEsol against r²SCAN": {"on_each_member's_sign": {"agree": 4, "disagree": 0}, "on_each_pair's_order": {"agree": 5, "disagree": 0, "too_close_to_tell": 1}, "mean_difference": -0.0375, "mean_absolute_difference_as_percent_of_the_mean_size": 1.4, "mean_absolute_difference_in_changes_between_members_as_percent_of_their_mean_size": 2.4}}}, {"quantity": "Cl 2p3/2 binding energy from the clean face's vacuum level, in eV", "methods_and_checks": ["Plane-wave PAW DFT in VASP 6.6.1, as the difference of total energies with and without a core hole, corrected on a surface for the hole's periodic images. Each functional takes the same structure, which r²SCAN+rVV10 in our DFT code relaxed, mostly from a learned potential's proposal. Each element's binding energies are tied to one measured line, so the functionals' agreement on their size shows little, and it's their changes between members that test them. The runs have a frozen core, and on our test molecules r²SCAN's 2p shifts of Al, Si, P and S were on average 6 to 7% larger than all-electron PySCF's, by up to 0.6 eV, and some metals' were off by as large a share or more. A small shift whose initial- and final-state parts nearly cancel can be off by a larger one. A member with unlike atoms of an element gives the sort that its note names. Unless the quantity names an element, that atom can be of another element from one member to the next, as the one that binds comes first. Outside metals each face has its own zero, its vacuum level, so a change of binding energy between faces includes that of their potentials, and spectra wouldn't show it as it stands. Members can differ in their site and coverage, and their own records have the known errors."], "members": [{"member": "amorphous Al₂O₃ with 7.2 OH per nm²", "note": "2p3/2 of Cl in AlCl3, bonded to Al; its sort is unchecked against measurements", "r²SCAN": 204.25, "HSE06": 204.23, "PBEsol": 204.22}, {"member": "amorphous SiO₂ with 4.1 OH per nm²", "note": "2p3/2 of Cl in AlCl3, bonded to Al; its sort is unchecked against measurements", "r²SCAN": 205.11, "HSE06": 205.11, "PBEsol": 205.13}, {"member": "amorphous InGaZnO₄ with 6.9 OH per nm²", "note": "2p3/2 of Cl in AlCl3, bonded to Al, and to Ga of the surface; its sort is unchecked against measurements", "r²SCAN": 204.04, "HSE06": 204.06, "PBEsol": 203.98}, {"member": "amorphous HfO₂ with 6.7 OH per nm²", "note": "2p3/2 of Cl in AlCl3, bonded to Al, and to Hf of the surface; its sort is unchecked against measurements", "r²SCAN": 203.77, "HSE06": 203.77, "PBEsol": 203.72}], "agreement": {"margin": 0.1, "all methods": {"on_each_member's_sign": {"agree": 4, "disagree": 0}, "on_each_pair's_order": {"agree": 6, "disagree": 0}}, "HSE06 against r²SCAN": {"on_each_member's_sign": {"agree": 4, "disagree": 0}, "on_each_pair's_order": {"agree": 6, "disagree": 0}, "mean_difference": 0.0, "mean_absolute_difference_as_percent_of_the_mean_size": 0.0, "mean_absolute_difference_in_changes_between_members_as_percent_of_their_mean_size": 2.8}, "PBEsol against r²SCAN": {"on_each_member's_sign": {"agree": 4, "disagree": 0}, "on_each_pair's_order": {"agree": 6, "disagree": 0}, "mean_difference": -0.03, "mean_absolute_difference_as_percent_of_the_mean_size": 0.0, "mean_absolute_difference_in_changes_between_members_as_percent_of_their_mean_size": 6.1}}}, {"quantity": "shift from free AlCl3's Cl bonded to Al, in eV", "methods_and_checks": ["Plane-wave PAW DFT in VASP 6.6.1, as the difference of total energies with and without a core hole, corrected on a surface for the hole's periodic images. Each functional takes the same structure, which r²SCAN+rVV10 in our DFT code relaxed, mostly from a learned potential's proposal. Each element's binding energies are tied to one measured line, so the functionals' agreement on their size shows little, and it's their changes between members that test them. The runs have a frozen core, and on our test molecules r²SCAN's 2p shifts of Al, Si, P and S were on average 6 to 7% larger than all-electron PySCF's, by up to 0.6 eV, and some metals' were off by as large a share or more. A small shift whose initial- and final-state parts nearly cancel can be off by a larger one. A member with unlike atoms of an element gives the sort that its note names. Unless the quantity names an element, that atom can be of another element from one member to the next, as the one that binds comes first. Outside metals each face has its own zero, its vacuum level, so a change of binding energy between faces includes that of their potentials, and spectra wouldn't show it as it stands. Members can differ in their site and coverage, and their own records have the known errors."], "members": [{"member": "amorphous Al₂O₃ with 7.2 OH per nm²", "note": "2p3/2 of Cl in AlCl3, bonded to Al; counted from free AlCl3's Cl bonded to Al; its sort is unchecked against measurements", "r²SCAN": -2.18, "HSE06": -2.2, "PBEsol": -2.22}, {"member": "amorphous SiO₂ with 4.1 OH per nm²", "note": "2p3/2 of Cl in AlCl3, bonded to Al; counted from free AlCl3's Cl bonded to Al; its sort is unchecked against measurements", "r²SCAN": -1.32, "HSE06": -1.32, "PBEsol": -1.31}, {"member": "amorphous InGaZnO₄ with 6.9 OH per nm²", "note": "2p3/2 of Cl in AlCl3, bonded to Al, and to Ga of the surface; counted from free AlCl3's Cl bonded to Al; its sort is unchecked against measurements", "r²SCAN": -2.39, "HSE06": -2.37, "PBEsol": -2.46}, {"member": "amorphous HfO₂ with 6.7 OH per nm²", "note": "2p3/2 of Cl in AlCl3, bonded to Al, and to Hf of the surface; counted from free AlCl3's Cl bonded to Al; its sort is unchecked against measurements", "r²SCAN": -2.66, "HSE06": -2.66, "PBEsol": -2.72}], "agreement": {"margin": 0.1, "all methods": {"on_each_member's_sign": {"agree": 4, "disagree": 0}, "on_each_pair's_order": {"agree": 6, "disagree": 0}}, "HSE06 against r²SCAN": {"on_each_member's_sign": {"agree": 4, "disagree": 0}, "on_each_pair's_order": {"agree": 6, "disagree": 0}, "mean_difference": 0.0, "mean_absolute_difference_as_percent_of_the_mean_size": 0.5, "mean_absolute_difference_in_changes_between_members_as_percent_of_their_mean_size": 2.8}, "PBEsol against r²SCAN": {"on_each_member's_sign": {"agree": 4, "disagree": 0}, "on_each_pair's_order": {"agree": 6, "disagree": 0}, "mean_difference": -0.04, "mean_absolute_difference_as_percent_of_the_mean_size": 2.1, "mean_absolute_difference_in_changes_between_members_as_percent_of_their_mean_size": 6.1}}}, {"quantity": "shift from the substrate's own line, of a surface atom that the species has changed, in eV", "methods_and_checks": ["Plane-wave PAW DFT in VASP 6.6.1, as the difference of total energies with and without a core hole, corrected on a surface for the hole's periodic images. Each functional takes the same structure, which r²SCAN+rVV10 in our DFT code relaxed, mostly from a learned potential's proposal. Each element's binding energies are tied to one measured line, so the functionals' agreement on their size shows little, and it's their changes between members that test them. The runs have a frozen core, and on our test molecules r²SCAN's 2p shifts of Al, Si, P and S were on average 6 to 7% larger than all-electron PySCF's, by up to 0.6 eV, and some metals' were off by as large a share or more. A small shift whose initial- and final-state parts nearly cancel can be off by a larger one. A member with unlike atoms of an element gives the sort that its note names. Unless the quantity names an element, that atom can be of another element from one member to the next, as the one that binds comes first. Outside metals each face has its own zero, its vacuum level, so a change of binding energy between faces includes that of their potentials, and spectra wouldn't show it as it stands. Members can differ in their site and coverage, and their own records have the known errors."], "members": [{"member": "amorphous Al₂O₃ with 7.2 OH per nm²", "note": "1s of surface O bonded to H and Al, and to Al of the species; its sort is unchecked against measurements", "r²SCAN": 2.37, "HSE06": 2.37, "PBEsol": 2.25}, {"member": "amorphous SiO₂ with 4.1 OH per nm²", "note": "1s of surface O bonded to H and Si, and to Al of the species; its sort is unchecked against measurements", "r²SCAN": 1.26, "HSE06": 1.28, "PBEsol": 1.22}, {"member": "amorphous InGaZnO₄ with 6.9 OH per nm²", "note": "1s of surface O bonded to Zn and Ga, and to Al of the species; its sort is unchecked against measurements", "r²SCAN": 0.91, "HSE06": 0.9, "PBEsol": 0.9}, {"member": "amorphous HfO₂ with 6.7 OH per nm²", "note": "4f7/2 of surface Hf bonded to 6 O, and to Cl of the species; its sort is unchecked against measurements", "r²SCAN": 0.33, "HSE06": 0.35, "PBEsol": 0.31}], "agreement": {"margin": 0.1, "all methods": {"on_each_member's_sign": {"agree": 4, "disagree": 0}, "on_each_pair's_order": {"agree": 6, "disagree": 0}}, "HSE06 against r²SCAN": {"on_each_member's_sign": {"agree": 4, "disagree": 0}, "on_each_pair's_order": {"agree": 6, "disagree": 0}, "mean_difference": 0.0075, "mean_absolute_difference_as_percent_of_the_mean_size": 1.0, "mean_absolute_difference_in_changes_between_members_as_percent_of_their_mean_size": 1.7}, "PBEsol against r²SCAN": {"on_each_member's_sign": {"agree": 4, "disagree": 0}, "on_each_pair's_order": {"agree": 6, "disagree": 0}, "mean_difference": -0.0475, "mean_absolute_difference_as_percent_of_the_mean_size": 3.9, "mean_absolute_difference_in_changes_between_members_as_percent_of_their_mean_size": 5.4}}}]}